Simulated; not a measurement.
{"formula": "LiZnNbO4", "space_group": "P4_322", "property": "relaxed structure and ground state", "method": {"name": "PBE+D3", "program": "dft", "in_general": "The crystal is relaxed with density functional theory in a plane-wave PAW code, using PBE+D3, with spin. That is PBE, a GGA functional, with the D3(BJ) correction for dispersion forces. DFT starts from a learned potential's guess (PET-MAD or PET-OMat) where that lies near the starting structure, and from the starting structure too where the guess goes far. A few collinear magnetic orders are tried wherever a moment survives, and the relaxation keeps the starting symmetry unless such an order lowers it. All this is at 0 K, for perfectly ordered crystals, without zero-point energy, spin–orbit coupling or a Hubbard U."}, "structure": {"cell": {"a": 6.083, "c": 8.372}, "sites": [["Li", "4a", 0, 0.2169, 0], ["Zn", "4c", 0.2583, 0.2583, 0.625], ["Nb", "4b", 0.5, 0.2128, 0], ["O", "8d", 0.0169, 0.2618, 0.252], ["O", "8d", 0.265, 0.4813, 0.0157]], "relaxed_in": "PBE+D3", "starting_structure": "a measured one from the Crystallography Open Database", "before_relaxation": {"space_group": "P4_322", "cell": {"a": 6.08, "c": 8.399}, "sites": [["Li", "4a", 0, 0.2254, 0], ["Zn", "4c", 0.2619, 0.2619, 0.625], ["Nb", "4b", 0.5, 0.2156, 0], ["O", "8d", 0.0186, 0.2637, 0.2549], ["O", "8d", 0.2679, 0.4794, 0.0172]]}}, "values": {"volume_Å3_per_atom": 11.06, "density_g_per_cm3": 4.92, "formation_energy_eV_per_atom": -2.271, "band_gap_eV": 2.94, "least_direct_gap_eV": 3.06, "magnetic_order": "none"}, "measured": ["Measured at an unlisted temperature: a = 6.080 Å and c = 8.399 Å (Marin et al., Journal of Solid State Chemistry 113, 413, 1994; COD 1544336). The relaxed volume is 0.2% smaller. In the measured cell, the relaxed fractional coordinates put every atom within 0.06 Å of its measured place."], "notes_on_the_results": {"notes": ["Relaxed LiZnNbO₄: space group P4_322, 28 atoms in the primitive cell, 11.06 Å³ per atom, 4.92 g/cm³", "Neighbours: Li has 6 O (2 at 2.00, 2 at 2.13 and 2 at 2.28 Å) [LiO₆ octahedron, uneven bonds, angles 80 to 105°]. Zn has 4 O at 1.97 Å [ZnO₄ tetrahedron]. Nb has 6 O (2 at 1.88, 2 at 1.99 and 2 at 2.17 Å) [NbO₆ octahedron, uneven bonds, angles 77 to 101°]. O1 has 1 Nb at 1.88 Å, 1 Zn at 1.97 Å and 2 Li at 2.00 and 2.13 Å. O2 has 1 Zn at 1.97 Å, 2 Nb at 1.99 and 2.17 Å and 1 Li at 2.28 Å. The shortest Li–Li distance is 2.80 Å, Li–Nb 3.00 Å, Nb–Nb 3.24 Å, Zn–Nb 3.39 Å, Li–Zn 3.45 Å and Zn–Zn 3.61 Å.", "Formation energy: −2.271 eV per atom, from bcc Li (space group Im-3m), hcp Zn (space group P6_3/mmc), bcc Nb (space group Im-3m) and O₂ molecules.", "Magnetism: no moments survive from a start with parallel spins.", "Band gap (PBE+D3): 2.94 eV, indirect, from M to Γ. The least direct gap is 3.06 eV, at Γ."]}, "run_times": {"this_calculation": ["The learned potential PET-MAD, first guess at the structure, which DFT may not use (28 atoms): 12 s on 4 vCPUs (Intel Xeon).", "PBE+D3 single point, 2 runs (28 atoms): 14 s (36 k-points, spin-polarised) and 23 s (108 k-points) on 4 vCPUs.", "PBE+D3 relaxation (28 atoms, 36 k-points, 7 steps): 17 s on 4 vCPUs (AMD EPYC).", "PBE+D3 single point with band energies (28 atoms, 36 k-points, bands at 64 k-points): 16 s on 16 vCPUs (Intel Xeon).", "PBE+D3 single point with band energies (28 atoms, 36 k-points, bands at 22 k-points): 23 s on 4 vCPUs (Intel Xeon).", "s-dftd3, D3 dispersion energies at several volumes (28 atoms): 1 s on 4 vCPUs (AMD EPYC).", "Together these used 10 vCPU-minutes."]}}